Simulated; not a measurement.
{"formula": "MgCo2Ge2", "space_group": "I4/mmm", "property": "plasma frequency and Fermi velocity", "method": {"name": "r²SCAN", "program": "The DFT code and BoltzTraP2 26.3.1", "known_error": "In our tests on 28 metals, its plasma frequencies missed the measured ones by 13% in the median and were mostly too high, most of all in the magnets Fe and FeSn, at 1.7 and 2.6 times the measured."}, "notes": ["BoltzTraP2 interpolated the bands from 264 irreducible k-points. The sums over the Fermi surface are at 300 K, without spin–orbit coupling. The plasma frequency is Drude's, unscreened. All electrons are taken to have one mean free path λ, which isn't calculated. Correlations that make electrons heavier are left out.", "The remaining notes are on the crystal's structure and ground state.", "r²SCAN puts the magnetic metals Cr, Fe and Co too low in energy beside many of their compounds, so one that has been made can seem unstable, most of all where that element is among its competing phases."], "structure": {"cell": {"a": 3.85, "c": 9.92}, "sites": [["Mg", "2a", 0, 0, 0], ["Co", "4d", 0, 0.5, 0.25], ["Ge", "4e", 0, 0, 0.3754]], "relaxed_in": "r²SCAN", "starting_structure": "a calculated one from the Alexandria database"}, "values": {"plasma_frequency_eV": 4.32, "rms_fermi_velocity_1e5_m_per_s": 5.31, "resistivity_times_mean_free_path_1e-16_ohm_m2": 14.2, "lowest_plasma_frequency_eV": 3.85, "highest_plasma_frequency_eV": 5.13, "resistivity_times_mean_free_path_along_best_axis_1e-16_ohm_m2": 10.5, "resistivity_times_mean_free_path_along_worst_axis_1e-16_ohm_m2": 17.3}, "ground_state": {"method": "r²SCAN", "program": "dft", "energy_above_hull_meV_per_atom": 84, "magnetic_order": "none"}, "notes_on_the_results": {"notes": ["The plasma frequency is 3.85 eV in the ab plane and 5.13 along c, with a root mean square of 4.32. On their own k-mesh, these sums have 0.37 states per eV and atom at the Fermi level.", "The resistivity times λ is 17.3 × 10⁻¹⁶ Ω m² in the ab plane and 10.5 along c, with a harmonic mean of 14.2."]}, "run_times": {"this_property": ["r²SCAN single point with band energies, 3 runs (5 atoms, 576 k-points): from 13 s (bands at 100 k-points) to 20 s (bands at 264 k-points) on 4 vCPUs (AMD EPYC), summing to 48 s.", "BoltzTraP2, band interpolation and Boltzmann transport, 2 runs (5 atoms, 5 bands): 6 s (100 irreducible k-points) and 9 s (264 irreducible k-points) on 4 vCPUs (Intel Xeon).", "Together these used 4.2 vCPU-minutes."]}}